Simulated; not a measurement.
{"formula": "SnO2", "space_group": "P4_2/mnm", "property": "a dopant's or impurity's charge states, levels and formation energy", "of": {"defect": "Nb on Sn's site"}, "series": ["Guests on Sn's site in SnO2 (P4_2/mnm)", "Nb on Sn's site in different crystals"], "results": {"r²SCAN": {"method": {"name": "r²SCAN supercell at one k-point, searched from several starting structures in PBEsol, corrected for its size, and set against HSE06's band edges, with the energies of the states that are stable or nearly so from a larger supercell of 144 atoms", "program": "VASP 6.6.1 for the supercells and the alignment of the band edges, and our DFT code for the host's permittivities, gap in HSE06 and competing phases, with our own scripts for the search, the relaxations and the size correction", "known_error": "As it's run here, against 33 measured levels of 4d and 5d metals on a site (21 in Si or Ge), this method was 0.18 eV off on average, or 14% of the gap (35% at worst), and mostly too high, where guessing mid-gap is 26% off. Any that it didn't find in the gap (5) count as at its edge. That passed our mark. As it's run here, 16 levels of single donors were 0.12 eV from measured ones on average, or 39% of their mean depth. It gave no value for 4 more, which may be the harder ones. The tests of the method as it's run here weren't blind: the calculation, and our rules for which values count, were refined after results on those cases had been seen, though nothing was fitted to them. With earlier builds and no larger supercell, a blind test missed our pass mark on 20 donors, whose depths were 0.15 eV from measured ones on average (75% of the mean depth). Formation energies were checked only for 8 interstitial 3d metals in Si, and were 0.43 eV (16%) from measured ones on average, and mostly too low.", "formation_energies": "They are VASP's, all raised by 0.09 eV, which is our DFT code's difference from it on single points at a charge of +1, each with its own elements. That is because VASP's PAW files here are lighter."}, "values": {"host_band_gap_in_HSE06_eV": 2.85, "stable_charges": [1, 0], "further_charges_may_be_stable": true, "transition_levels": [{"charges": "+1/0", "rests_on": "the carrier's orbital in the distorted cell without it, which avoids self-interaction", "above_valence_band_eV": 2.75, "below_conduction_band_eV": 0.1, "kind": "electron localised at the defect"}], "formation_energy_with_fermi_level_at_valence_band_top_eV": {"+1": -2.66, "0": 0.09}, "formation_energy_with_fermi_level_in_mid_gap_eV": -1.23, "growth_for_these_energies": {"favours_the_defect": "most", "chemical_potentials_from_elements_at_0_K_eV": {"Nb": -3.22, "Sn": 0.0}, "in_equilibrium_with": ["solid SnNb₂O₆ from the Materials Project"]}, "unpaired_electrons": {"+1": 0, "0": 1}}, "bader_charges": {"method": "Bader's partition of r²SCAN's density in our DFT code, on VASP's structures and spins, in units of e. They are usually much smaller than formal charges.", "by_the_cell's_charge": {"+1": {"guest": 2.95, "atom_that_it_replaces": 2.63, "nearest_neighbours": [{"element": "O", "count": 6, "mean_charge": -1.27, "in_the_perfect_crystal": -1.31}]}}}, "second_code": {"method": "Our DFT code repeated the stable states in r²SCAN as single points on VASP's structures and spins, with its own PAW files and its own energies of the elements. It then searched each for a lower electronic state, with the spin free and the atoms held. The structures, the band edges, any change in a larger supercell and any hydrogen-like estimate are taken from the first calculation, so those aren't checked. For a localised carrier only the closed shell at its structure was repeated, since its energy is taken from that.", "levels_above_valence_band": {"(+1/0)": {"VASP_eV": 2.75, "dft_eV": 2.78, "difference_as_percent_of_the_gap": 0.9}}, "formation_energy_from_the_elements_in_mid_gap": {"VASP_eV": -4.54, "dft_eV": -4.46, "difference_as_percent": 1.9}, "search_by_charge": {"+1": "It found no state more than 0.05 eV lower."}}}, "HSE06": {"method": {"name": "HSE06 supercell at one k-point, with the atoms relaxed from where r²SCAN left them after a search in PBEsol, and corrected for its size, with r²SCAN's changes of energy in a larger supercell of 144 atoms", "program": "Our DFT code, after the semilocal runs in VASP 6.6.1, with our own scripts for the search, the relaxations and the size correction", "known_error": "As it's run here, against 33 measured levels of 4d and 5d metals on a site (21 in Si or Ge), this method was 0.12 eV off on average, or 10% of the gap (32% at worst), and mostly too high, where guessing mid-gap is 26% off. Any that it didn't find in the gap (6) count as at its edge. That passed our mark. As it's run here, 19 levels of single donors were 0.10 eV from measured ones on average, or 32% of their mean depth. It gave no value for 1 more, which may be the harder ones. The tests of the method as it's run here weren't blind: the calculation, and our rules for which values count, were refined after results on those cases had been seen, though nothing was fitted to them. With an earlier build of VASP, no larger supercell and the atoms held, a blind test missed our pass mark on 20 donors, whose depths were 0.13 eV from measured ones on average (59% of the mean depth)."}, "values": {"host_band_gap_eV": 2.86, "stable_charges": [1, 0], "further_charges_may_be_stable": true, "transition_levels": [{"charges": "+1/0", "rests_on": "a hydrogen-like model with r²SCAN's band mass", "above_valence_band_eV": 2.84, "below_conduction_band_eV": 0.03, "kind": "shallow donor"}]}}, "DD-RSH-CAM": {"method": {"name": "DD-RSH-CAM supercell at one k-point, with the atoms relaxed from where r²SCAN left them after a search in PBEsol, and corrected for its size, with r²SCAN's changes of energy in a larger supercell of 144 atoms", "program": "Our DFT code, after the semilocal runs in VASP 6.6.1, with our own scripts for the search, the relaxations and the size correction", "known_error": "As it's run here, against 31 measured levels of 4d and 5d metals on a site (21 in Si or Ge), this method was 0.17 eV off on average, or 13% of the gap (32% at worst), and mostly too high, where guessing mid-gap is 25% off. Any that it didn't find in the gap (6) count as at its edge. That passed our mark. It gave no value for 2 more. As it's run here, 20 levels of single donors were 0.15 eV from measured ones on average, or 50% of their mean depth, and mostly too deep. The tests of the method as it's run here weren't blind: the calculation, and our rules for which values count, were refined after results on those cases had been seen, though nothing was fitted to them. With an earlier build of VASP, no larger supercell and the atoms held, a blind test missed our pass mark on 17 donors, whose depths were 0.19 eV from measured ones on average (79% of the mean depth)."}, "values": {"host_band_gap_eV": 4.14, "stable_charges": [1, 0], "further_charges_may_be_stable": true, "transition_levels": [{"charges": "+1/0", "above_valence_band_eV": 3.99, "below_conduction_band_eV": 0.15}], "capture_of_a_carrier": {"charge_before": 0, "captures": "hole", "zero_phonon_line_eV": 3.99, "relaxation_energy_eV": 0.91, "mean_phonon_energy_meV": 82, "huang_rhys_factor": 11.1, "classical_barrier_to_nonradiative_capture_eV": 2.59, "emission_peak_if_radiative_eV": 3.07, "emission_width_at_300_K_eV": 0.67}}}}, "agreement": "The functionals r²SCAN, HSE06 and DD-RSH-CAM agree that this defect can turn positive (a donor level), and that it is stable at a charge of +1 and 0. A level counts here however deep it is, and needn't dope the crystal. Further charges may be stable in each. The one level that can be compared is (+1/0): r²SCAN, HSE06 and DD-RSH-CAM put it 96%, 99% and 96% of the way up their gaps, and differ by 3% of the gap. In HSE06 it is taken as shallow, with a hydrogen-like model's depth. These results aren't independent: the hybrids start from r²SCAN's structures and spins, or from each other's, and try no other charge, and r²SCAN takes HSE06's band edges.", "formation_energy_from_the_elements_in_mid_gap": {"about": "The guest comes from its element at 0 K, and any atom that it replaces returns to its own, so no compound limits their chemical potentials. The Fermi level is in the middle of HSE06's gap, and each method has its own lowest charge there. The elements have r²SCAN's structures and magnetic orders in each method, but for weak moments and moves worth under 0.05 eV, and any change that r²SCAN found in a larger supercell is added in each. Unless it's noted otherwise, the r²SCAN and rev-vdW-DF2 values are VASP's, shifted by our DFT code's difference from it on single points in r²SCAN. The HSE06 value comes from the same code and supercells as its levels, with no dispersion forces. The rev-vdW-DF2 value comes from single points in VASP on r²SCAN's structures and spins, at each charge within 0.5 eV of the lowest in r²SCAN. HSE06's and rev-vdW-DF2's formation energies haven't been checked against measurements. HSE06's value rests on elemental Nb, and a hybrid is poorly suited to a metal with partly filled d bands.", "r²SCAN": {"program": "VASP, shifted towards our DFT code", "charge": 1, "energy_eV": -4.46}, "HSE06": {"program": "our DFT code", "charge": 1, "energy_eV": -4.48, "by_charge_with_fermi_level_at_valence_band_top_eV": {"+1": -5.91}}, "rev-vdW-DF2": {"program": "VASP, shifted towards our DFT code", "charge": 1, "energy_eV": -4.44}, "agreement": {"on_the_sign": "they agree", "spread_eV": 0.04, "spread_as_percent_of_the_mean_size": 1}}, "explaining_quantities": {"about": "These are for the first supercell, and the charges that came out stable, except those whose energy is only an estimate. Each functional relaxes from the last one's structure, and stops once it's predicted to gain under 8 meV more (16 in r²SCAN, after its first step), so distances may be a few hundredths of an Å off its own minimum, or still the last one's. One k-point can split bonds that should be equal, by as much as 6% for a soft centre in a narrow gap, and so a splitting of that size doesn't show a real distortion. A guest's move off its site may be false too. Orbitals are Kohn–Sham ones at the supercell's one k-point, which misses the band edges, and count from that functional's own valence-band top with no correction for the cell's charge, so they aren't transition levels. The nearest atoms needn't all be bonded.", "host_band_edges_on_r²SCAN's_structure_with_the_mean_potentials_aligned": {"r²SCAN": {"valence_band_top_eV": 0.0, "conduction_band_bottom_eV": 1.8}, "HSE06": {"valence_band_top_eV": -0.92, "conduction_band_bottom_eV": 1.93}}, "host_static_permittivity_in_r²SCAN_principal_values": [9.6, 12.0, 12.0], "r²SCAN": {"moments_and_shares": "within VASP's atomic spheres", "nearest_atoms_of_the_replaced_atom_Å": {"O": [2.06, 2.06, 2.07, 2.07, 2.07, 2.07]}, "by_charge": {"+1": {"no_atom_moved_in_this_functional": true, "nearest_atoms_Å": {"O": [1.99, 1.99, 1.99, 1.99, 2.01, 2.01]}, "guest_off_its_site_Å": 0.0, "largest_move_of_a_host_atom_Å": 0.08, "the_cell's_moment_μB": 0, "highest_filled_orbital": {"eV": -0.19, "percent_on_the_guest": 0}, "lowest_empty_orbital": {"eV": 2.7, "percent_on_the_guest": 50}}, "0": {"nearest_atoms_Å": {"O": [2.03, 2.03, 2.06, 2.06, 2.06, 2.06]}, "guest_off_its_site_Å": 0.01, "largest_move_of_a_host_atom_Å": 0.03, "percent_of_the_trapped_carrier_on_the_guest": 78}}}, "HSE06": {"moments_and_shares": "Hirshfeld's and Voronoi's, in our DFT code", "nearest_atoms_of_the_replaced_atom_Å": {"O": [2.06, 2.06, 2.06, 2.06, 2.06, 2.06]}, "by_charge": {"+1": {"no_atom_moved_in_this_functional": true, "nearest_atoms_Å": {"O": [1.98, 1.99, 1.99, 1.99, 2.01, 2.01]}, "guest_off_its_site_Å": 0.0, "largest_move_of_a_host_atom_Å": 0.08, "the_cell's_moment_μB": 0, "highest_filled_orbital": {"eV": -0.18, "percent_on_the_guest": 0}, "lowest_empty_orbital": {"eV": 3.87, "percent_on_the_guest": 18}}}}, "DD-RSH-CAM": {"moments_and_shares": "Hirshfeld's and Voronoi's, in our DFT code", "nearest_atoms_of_the_replaced_atom_Å": {"O": [2.06, 2.06, 2.06, 2.06, 2.07, 2.07]}, "by_charge": {"+1": {"nearest_atoms_Å": {"O": [1.98, 1.98, 1.99, 1.99, 2.0, 2.01]}, "guest_off_its_site_Å": 0.0, "largest_move_of_a_host_atom_Å": 0.08, "the_cell's_moment_μB": 0, "highest_filled_orbital": {"eV": -0.17, "percent_on_the_guest": 0}, "lowest_empty_orbital": {"eV": 5.25, "percent_on_the_guest": 6}}, "0": {"nearest_atoms_Å": {"O": [2.03, 2.03, 2.06, 2.06, 2.07, 2.07]}, "guest_off_its_site_Å": 0.01, "largest_move_of_a_host_atom_Å": 0.03, "the_cell's_moment_μB": 1, "moment_on_the_guest_μB": 0.81, "highest_filled_orbital": {"eV": 2.84, "percent_on_the_guest": 67}, "lowest_empty_orbital": {"eV": 5.32, "percent_on_the_guest": 0}}}}}, "structure": {"host": {"relaxed_in": "r²SCAN", "relaxed_by": "our DFT code", "cell": {"a": 4.759, "c": 3.201}, "sites": [["Sn", "2a", 0, 0, 0], ["O", "4f", 0.3059, 0.3059, 0]], "starting_structure": "a measured one from the Crystallography Open Database"}, "defect_in_r²SCAN": {"supercell_vectors_Å": [[9.519, 0.0, 0.0], [0.0, 9.519, 0.0], [0.0, 0.0, 9.603]], "the_16_nearest_atoms_from_the_guest_by_charge_Å": {"+1": [["O", -0.91, 0.9, 1.52], ["O", 0.91, -0.91, 1.52], ["O", 0.91, -0.91, -1.52], ["O", -0.91, 0.9, -1.52], ["O", 1.42, 1.42, 0.0], ["O", -1.42, -1.42, 0.0], ["Sn", 0.0, 0.0, 3.21], ["Sn", 0.0, 0.0, -3.21], ["O", -1.46, 3.3, 0.0], ["O", -3.31, 1.46, 0.0], ["O", 1.46, -3.31, 0.0], ["O", 3.31, -1.46, 0.0], ["Sn", 2.39, 2.39, 1.6], ["Sn", -2.39, -2.39, 1.6], ["Sn", 2.39, 2.39, -1.6], ["Sn", -2.39, -2.39, -1.6]], "0": [["O", 1.43, 1.43, 0.01], ["O", -1.43, -1.43, 0.01], ["O", 0.92, -0.92, -1.6], ["O", -0.92, 0.92, -1.6], ["O", -0.92, 0.91, 1.61], ["O", 0.91, -0.91, 1.61], ["Sn", 0.0, 0.0, -3.2], ["Sn", 0.0, 0.0, 3.22], ["O", 1.46, -3.31, 0.01], ["O", 3.31, -1.46, 0.01], ["O", -1.46, 3.31, 0.01], ["O", -3.31, 1.46, 0.01], ["Sn", 2.37, -2.37, -1.59], ["Sn", -2.37, 2.37, -1.59], ["Sn", 2.37, -2.37, 1.6], ["Sn", -2.37, 2.37, 1.6]]}}}, "notes": {"on all the methods": ["Charges from +1 to −1 were calculated, in a supercell of 72 atoms whose images lie 9.5 Å apart. There, at one mean-value k-point, away from Γ, VASP relaxed 14 defect structures with PBEsol, and then, with r²SCAN, the best at each charge that the defect held. A relaxation stops, often at its first step in the second functional, once it is predicted to gain under 4 meV more in the first or 8 meV in the second (16 after its first step), and that gain is counted. One that runs out of steps may have up to 50 meV left. The size correction (after Kumagai and Oba) uses a static permittivity of 9.6 to 12.0 by axis. Of the structures in PBEsol, 4 began from random distortions, at a charge of +1. Where PBEsol left other forms near the best there, the lowest few were relaxed in r²SCAN too. That stage found no clearly lower state that is counted.", "Only the nearest neighbours are listed, so longer bonds may be left out.", "Every value leaves out spin–orbit coupling, which in r²SCAN hardly changes the host's gap.", "The host was relaxed with its symmetry kept. On a coarser k-mesh that both codes took, VASP's gap with the supercell's PAW files differs from our DFT code's in HSE06 by −0.016 eV (−0.5%), and in DD-RSH-CAM by −0.038 eV (−0.9%).", "DD-RSH-CAM's share of exact exchange comes from the electronic permittivity in r²SCAN, and wasn't made self-consistent. Fitted to the screening in the random-phase approximation on r²SCAN's bands, its inverse range is 1.46 Å⁻¹.", "The search can still miss a lower structure. In 91 settled defects of a random sample, twelve further random starting structures at each charge that they held lowered the least energy at some Fermi level by over 0.1 eV in 11, in r²SCAN's first supercell. The median of those falls was 0.4 eV (17% of the gap), and the largest 1.9 eV. Counting unstable charges too, 27 of 424 states fell by over 0.1 eV. This record's values include no such further random structures.", "To scale any error here, 0.1 eV is 3.5% of this crystal's gap in HSE06. The tests and other runs of ours that the methods' notes cite mostly used earlier builds of the programs."], "on r²SCAN": ["Aligned by the mean electrostatic potential, HSE06's valence-band top lies 0.92 eV below r²SCAN's, and its conduction-band bottom 0.13 eV above r²SCAN's, whose gap is 1.80 eV with the supercell's settings. Unless it is said below, a deep level stays put while those edges move, so its depth changes by that edge's shift.", "With r²SCAN, VASP also relaxed the states that are stable or nearly so in a larger supercell, of 144 atoms whose images lie 13.5 Å apart, and corrected them likewise. That changed their energies by +0.04 eV at +1 and −0.01 eV at 0 with the electron trapped. The results include those changes, while the structures are the first cell's. Any other charge takes the change of the nearest one that was repeated without a trapped carrier. Counting from the valence-band top, the first cell alone gave (+1/0) at 2.80 eV.", "At the level (+1/0) the electron is localised on a single Nb (one with 6 O neighbours). Its energy is taken from the orbital that it fills, in the distorted cell with that orbital empty, since r²SCAN would spread it out, and moves with the conduction-band bottom from r²SCAN to HSE06. It isn't known whether the defect can turn negative, since no starting structure put a second electron into the first one's distortion.", "At a charge of +1, it has 6 O at 1.99 Å, where Sn had 6 O at 2.06 Å. At a charge of 0 the defect has the localised electron. 78% of its orbital is on one Nb. The Nb's 6 bonds to O, of 1.99 Å, lengthen by between 0.02 and 0.08 Å.", "Where Nb has a partly filled d or f shell, its levels are less sure, since r²SCAN misplaces such a shell. At a charge of −1 the extra electrons spread widely from each of the search's usual starting structures that settled in PBEsol, whose conduction band lies too low. So four distorted starting structures were relaxed again at a k-point where that band lies 1.65 eV higher. None gave a settled structure with those electrons localised in the gap. A DX centre isn't ruled out.", "These further numbers aren't settled. The distortion that traps the electron costs 0.75 eV, so that its light would peak at 2.00 eV.", "O₂ is taken as no richer than at 1000 K and 1 bar, and all else is at 0 K. With the Fermi level less than 2.66 eV above the valence-band top its energy is below zero, so it would form until it had pushed the Fermi level back.", "HSE06 often makes so wide a gap too narrow, by a few tenths of an eV or, in the widest, by over 2 eV, so levels may lie further from one edge or both than is given, and one just inside the true gap may be missed. The edges' error also passes into the formation energies of charged states, and of those with a shallow or localised carrier.", "The chemical potentials rest on energies at 0 K in r²SCAN, by our DFT code, of the elements, the host and any competing phases, each relaxed within its symmetry and searched for lower magnetic states in small cells. Those phases were picked from lists of known and predicted crystals by earlier calculations and learned potentials' estimates, so one may have been missed. Unmeasured cells that seem to be only the host with a little of the guest weren't counted.", "The formation energy depends only on the difference between the two chemical potentials, and other pairs may give the same."], "on HSE06": ["Our DFT code then relaxed the perfect cell and two of the defect's structures in HSE06, on the same lattice. The perfect cell's atoms hardly moved. The valence-band top and the gap of 2.86 eV are HSE06's by our DFT code for the crystal's own cell, whose atoms were relaxed likewise, but on a k-mesh and with its symmetry kept. That widened the gap by 0.01 eV.", "At each structure's end our DFT code searched for a lower electronic state, with the net spin free. The atoms were held in that search, so it can miss a state that is lower only once they have moved. For the states that count it found none more than 0.03 eV lower.", "With r²SCAN, VASP also relaxed the states that are stable or nearly so in a larger supercell, of 144 atoms whose images lie 13.5 Å apart, and corrected them likewise. That changed their energies by +0.04 eV at +1 and −0.01 eV at 0. HSE06 wasn't run in that cell, and its energies at those charges are given the same changes. Any other charge takes the change of the nearest one that was repeated without a trapped carrier. Where its own electron is spread and not trapped, that state takes the change of the one without it.", "As the Fermi level rises through the gap, the defect's charge goes from +1 to 0. (+1/0) is shallow: no deeper state of its electron was found, and a hydrogen-like model with a calculated band mass of 0.22 free-electron masses binds it by roughly 0.025 eV. No negative state was found to be stable in the gap (but no starting structure put a second electron into the first one's distortion).", "Counting from the valence-band top, the study from r²SCAN's energies, in HSE06's gap of 2.85 eV on r²SCAN's structure, has (+1/0) at 2.75 eV. That study's energy at a charge of 0 isn't plain r²SCAN's, whose self-interaction tends to spread a carrier. The trapped electron's energy is taken from its orbital, as calculated in the same structure without that carrier.", "At a charge of +1, it has 6 O at 1.98 to 2.01 Å, where Sn had 6 O at 2.06 Å.", "The defect's own relaxation in HSE06 gained 0.00 eV at +1 and 0.00 eV at 0.", "Where Nb has a partly filled d or f shell, its levels are less sure, since its starting structures and spins come from semilocal functionals, and a hybrid too can misplace such a shell. At a charge of −1 the extra electrons spread widely from each of the search's usual starting structures that settled in PBEsol, whose conduction band lies too low. So four distorted starting structures were relaxed again at a k-point where that band lies 1.65 eV higher. None gave a settled structure with those electrons localised in the gap. A DX centre isn't ruled out.", "A shallow level's depth isn't the hybrid's own, since the model takes the mass and permittivity that the study in r²SCAN used. HSE06 often makes so wide a gap too narrow, by a few tenths of an eV or, in the widest, by over 2 eV, so levels may lie further from one edge or both than is given, and one just inside the true gap may be missed."], "on DD-RSH-CAM": ["Our DFT code then relaxed the perfect cell and two of the defect's structures in DD-RSH-CAM, on the same lattice. The perfect cell's atoms moved by up to 0.01 Å, which gained 0.02 eV, and the defect's structures were given the same moves beforehand. The valence-band top and the gap of 4.14 eV are DD-RSH-CAM's by our DFT code for the crystal's own cell, whose atoms were relaxed likewise, but on a k-mesh and with its symmetry kept. That widened the gap by 0.02 eV. DD-RSH-CAM's share of exact exchange falls from 100% at short range to 24% at long range, which is the inverse of the crystal's electronic permittivity, and is half way between at 0.3 Å.", "At each structure's end our DFT code searched for a lower electronic state, with the net spin free. The atoms were held in that search, so it can miss a state that is lower only once they have moved. For the states that count it found none more than 0.03 eV lower.", "With r²SCAN, VASP also relaxed the states that are stable or nearly so in a larger supercell, of 144 atoms whose images lie 13.5 Å apart, and corrected them likewise. That changed their energies by +0.04 eV at +1 and −0.01 eV at 0. DD-RSH-CAM wasn't run in that cell, and its energies at those charges are given the same changes. Any other charge takes the change of the nearest one that was repeated without a trapped carrier. Where its own electron is spread and not trapped, that state takes the change of the one without it.", "As the Fermi level rises through the gap, the defect's charge goes from +1 to 0. (+1/0) lies 3.99 eV above the valence-band top and 0.15 eV below the conduction-band bottom. No negative state was found to be stable in the gap (but no starting structure put a second electron into the first one's distortion).", "Counting from the valence-band top, the study from r²SCAN's energies, in HSE06's gap of 2.9 eV, has (+1/0) at 2.75 eV. That puts (+1/0) 0.10 eV below HSE06's conduction-band bottom. That study's energy at a charge of 0 isn't plain r²SCAN's, whose self-interaction tends to spread a carrier. The trapped electron's energy is taken from its orbital, as calculated in the same structure without that carrier.", "At a charge of +1, it has 6 O at 1.98 to 2.01 Å, where Sn had 6 O at 2.06 Å. At a charge of 0, with one unpaired electron and 80% of the atoms' spin on one Nb, it has 6 O at 2.03 to 2.07 Å, where Sn had 6 O at 2.06 Å.", "The defect's own relaxation in DD-RSH-CAM gained 0.01 eV at +1 and 0.01 eV at 0.", "At a charge of 0 the defect can capture a hole from the valence-band top, which frees 3.99 eV. The atoms then move, by 1.2 amu^½ Å in mass-weighted distance, and give 0.91 eV to phonons, so the emission peaks at 3.07 eV. Of that relaxation, 0.34 eV is the correction for the cell's size, mostly for the ions' polarisation beyond it. The motion and its forces are only those within the cell. By the forces that set off that motion, the phonons' mean energy is 82 meV, and so the Huang–Rhys factor is 11. That makes the band 0.65 eV wide at half its height in the cold, and 0.67 eV at 300 K. The two states' parabolas cross 2.6 eV up, which is the classical barrier to capture without light. Any error in DD-RSH-CAM's gap passes into these energies. Stiff modes rule the phonons' mean energy, so the Huang–Rhys factor is a lower bound. This isn't the light of a transition within Nb's own d or f shells, which wasn't calculated. This hybrid's light, as it's calculated here, wasn't checked against measurement.", "Where Nb has a partly filled d or f shell, its levels are less sure, since its starting structures and spins come from semilocal functionals, and a hybrid too can misplace such a shell. At a charge of −1 the extra electrons spread widely from each of the search's usual starting structures that settled in PBEsol, whose conduction band lies too low. So four distorted starting structures were relaxed again at a k-point where that band lies 1.65 eV higher. None gave a settled structure with those electrons localised in the gap. A DX centre isn't ruled out.", "In our tests on oxides of Zn, Cd or main-group metals, DD-RSH-CAM's gap was usually wider than the measured one, in nine of them by 0.7 eV on average. So this gap may be too wide, and levels may lie nearer one edge or both than is given."]}, "run_times": ["HSE06 single point, with a search for lower states, in our DFT code (72 atoms): 282 s on 8 vCPUs (AMD EPYC).", "HSE06 relaxation, with a search for lower states, in our DFT code (72 atoms): 135 s on 8 vCPUs (AMD EPYC).", "HSE06 band edges of the host in our DFT code (6 atoms): 7 s on 16 vCPUs (AMD EPYC).", "HSE06 relaxation of the host's own cell in our DFT code (6 atoms): 16 s on 8 vCPUs (AMD EPYC).", "HSE06 band edges of the host in our DFT code (6 atoms): 15 s on 8 vCPUs (AMD EPYC).", "HSE06 relaxation, with a search for lower states, in our DFT code, 2 runs (72 atoms): 17 to 32 s each on one H200.", "DD-RSH-CAM single point, with a search for lower states, in our DFT code (72 atoms): 334 s on 8 vCPUs (AMD EPYC).", "DD-RSH-CAM relaxation, with a search for lower states, in our DFT code (72 atoms): 217 s on 8 vCPUs (AMD EPYC).", "DD-RSH-CAM band edges of the host in our DFT code (6 atoms): 11 s on 16 vCPUs (AMD EPYC).", "DD-RSH-CAM relaxation of the host's own cell in our DFT code (6 atoms): 16 s on 8 vCPUs (AMD EPYC).", "DD-RSH-CAM band edges of the host in our DFT code (6 atoms): 15 s on 8 vCPUs (AMD EPYC).", "DD-RSH-CAM relaxation, with a search for lower states, in our DFT code, 2 runs (72 atoms): 34 to 39 s each on one H200.", "DD-RSH-CAM single point, with a search for lower states, in our DFT code (72 atoms): 12 s on one H200.", "HSE06 single point of a reference in our DFT code, 2 runs (1 to 2 atoms): 20 to 22 s each on 8 vCPUs (AMD EPYC).", "r²SCAN single point, with a search for lower states, in our DFT code, 3 runs (72 atoms): 32 to 50 s each on 8 vCPUs (AMD EPYC, Intel Xeon).", "r²SCAN single point of a reference in our DFT code, 2 runs (1 to 2 atoms): 3 to 5 s each on 8 vCPUs (AMD EPYC)."]}